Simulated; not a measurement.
{"formula": "ScCr6Ge6", "space_group": "Amm2", "property": "magnetic ground state among collinear orders", "method": {"name": "r²SCAN", "program": "dft", "known_error": "On metals of V to Ni other than oxides and halides in our tests, it told rightly whether a magnet has a net moment or is an antiferromagnet in 82 of 96, made strong magnets' net moments 14% too large on average, and gave moments to 13 of 22 that have no magnetic order."}, "notes": ["The moments are spins alone, and a site's is that within a sphere whose radius is about 0.4 of its atom's shortest bond.", "A label such as Cr1 counts that element's sites, in the structure's order.", "r²SCAN can give a metal moments that are too large, or that the real one lacks, and can choose the wrong order.", "r²SCAN's large moments on Cr made several metals' volumes over 5% too large in our tests."], "caution": "Some of these results are doubtful; see the notes after them.", "values": {"magnetic_order": "antiferromagnetic", "kind_of_order_is_decided_in_this_method": true, "net_moment_μB_per_formula_unit": 0.0, "site_moments_μB": {"Sc": [0.1, -0.1], "Cr1": [2.66, -2.66], "Cr2": [2.6, -2.6], "Ge2": [0.04, -0.04], "Ge3": [0.04, -0.04], "Ge1": [0.05, -0.05]}, "list_of_orders": [{"order": "the ground state's order (spins opposed in 2/3 of the Cr–Cr pairs at 2.63 Å, none at 4.12 Å and 1/3 at 4.56 Å)", "energy_meV_per_magnetic_atom": -278}, {"order": "spins opposed in 2/3 of the Cr–Cr pairs at 2.63 Å, half at 4.12 Å and 1/3 at 4.56 Å", "energy_meV_per_magnetic_atom": -254}, {"order": "spins opposed in 2/3 of the Cr–Cr pairs at 2.63 Å, none at 4.12 Å and 2/3 at 4.56 Å", "energy_meV_per_magnetic_atom": -244}, {"order": "spins opposed in 2/3 of the Cr–Cr pairs at 2.63 Å, all at 4.12 Å and 2/3 at 4.56 Å", "energy_meV_per_magnetic_atom": -206}, {"order": "parallel spins", "energy_meV_per_magnetic_atom": 0}]}, "structure": {"cell": {"a": 8.24, "b": 9.247, "c": 5.19}, "sites": [["Sc", "2a", 0, 0, 0], ["Cr", "4c", 0.2519, 0, 0.4783], ["Cr", "8f", 0.2491, 0.2434, 0.261], ["Ge", "4c", 0.3419, 0, 0.9791], ["Ge", "4d", 0, 0.1608, 0.5093], ["Ge", "4e", 0.5, 0.1647, 0.5137]], "relaxed_in": "r²SCAN", "starting_structure": "a calculated one from the Materials Project"}, "ground_state": {"method": "r²SCAN", "program": "dft", "energy_above_hull_meV_per_atom": 0}, "notes_on_the_results": {"notes": ["By their coarse meshes of k-points, the list's energies can be several meV off.", "The crystal's relaxation began in space group P6/mmm with 13 atoms in the primitive cell, and didn't keep that symmetry.", "Spins are opposed in all of the Cr1–Cr2 pairs at 2.52 Å and in all of the Cr2–Cr2 pairs at 2.60 Å. The spins form (001) layers 1.1 to 1.5 Å apart, two up and two down. In the usual hexagonal axes of the undistorted crystal, they are (110) layers.", "This is the lowest state found from 32 collinear starts. The list's distances and energies, per Cr, are from rougher runs with fewer k-points, on one structure close to the final one. With the two compared states relaxed and with the full k-points, this state lies 205 meV per Cr below the state without moments. The list leaves out further states, from −207 up.", "By our own fit to the orders' energies, the Cr–Cr pairs at 2.63 Å favour opposed spins, yet this order has 1/3 of them parallel. So a non-collinear order, which this search leaves out, is likely to be lower."]}}